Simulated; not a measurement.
{"formula": "Yb2AsI", "space_group": "R-3m", "property": "band gap", "method": {"name": "HSE06, without phonons or spin–orbit coupling, but for the values that name the coupling", "program": "dft", "known_error": "In our tests on two compounds of divalent ytterbium, HSE06's gap without spin–orbit coupling was 0.3 and 0.85 eV narrower than the measured one."}, "notes": ["The change that spin–orbit coupling makes to the gap is from HSE06 made self-consistent with it.", "HSE06 puts ytterbium's filled 4f levels too high, so a gap that starts from them is too narrow, and far too narrow with the coupling.", "Coordinates of k are in the reciprocal axes of the conventional cell.", "The remaining notes are on the crystal's structure and ground state.", "r²SCAN binds trivalent Yb too weakly, by about 0.6 eV for each Yb atom beyond its usual error, and divalent YbCl₂ by 0.4, in our tests against measurement."], "caution": "The crystal's structure or ground state is in some doubt; see the notes after the results.", "values": {"band_gap_eV": 0.95, "gap_type": "indirect", "valence_top_at": "Γ", "conduction_bottom_at": "zone-boundary point k = (0, 0.5, 1)", "least_direct_gap_eV": 1.21, "least_direct_gap_at": "zone-boundary point k = (0, 0.5, 1)", "band_gap_with_spin_orbit_eV": 0.57, "least_direct_gap_with_spin_orbit_eV": 0.72}, "structure": {"cell": {"a": 4.26, "c": 21.524}, "sites": [["Yb", "6c", 0, 0, 0.2656], ["As", "3a", 0, 0, 0], ["I", "3b", 0, 0, 0.5]], "relaxed_in": "r²SCAN+rVV10", "starting_structure": "a calculated one from the Alexandria database"}, "ground_state": {"method": "r²SCAN+rVV10", "program": "dft", "energy_above_hull_meV_per_atom": 0, "band_gap_eV": 0.0, "band_gap_with_spin_orbit_eV": 0.0, "magnetic_order": "none"}, "notes_on_the_results": {"notes": ["The structure was relaxed as a metal's, since r²SCAN+rVV10 leaves it no gap.", "The remaining notes are on the crystal's structure and ground state.", "r²SCAN puts ytterbium's filled 4f states too high, which often closes a gap. In that functional the crystal's electrons nearly fill whole bands, so the real one may well be a semiconductor.", "Spin–orbit coupling takes the ground state's density of states at the Fermi level from 0.59 to 3.85 per eV per atom. So large a change may come from a sharp peak, and is then unreliable."]}, "run_times": {"this_property": ["HSE06 single point with band energies (4 atoms, 196 k-points, bands at 4 k-points): 68 s on 16 vCPUs (Intel Xeon).", "r²SCAN+SOC single point with band energies (4 atoms, 256 k-points, with a search for the band edges over many further k-points): 7 s on 16 vCPUs (Intel Xeon).", "HSE06+SOC single point with band energies, 2 runs (4 atoms, 196 k-points): 7.5 min (bands at 2 k-points) and 9.6 min (bands at 5 k-points) on 16 vCPUs (Intel Xeon).", "r²SCAN single point, 2 runs (4 atoms): 8 s (108 k-points) and 29 s (2,048 k-points) on 4 vCPUs (Intel Xeon).", "r²SCAN single point with band energies (4 atoms, 500 k-points, bands at 213 k-points): 12 s on 4 vCPUs (Intel Xeon).", "Together these used 4.9 vCPU-hours."]}}